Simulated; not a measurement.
{"film": "amorphous In–Ga–Zn oxide (In:Ga:Zn = 2:2:1)", "defect": "one N in place of an O", "series": "N atoms in place of O in amorphous In–Ga–Zn oxide (In:Ga:Zn = 2:2:1), from site to site", "method": "Plane-wave PAW DFT in our DFT code, at the one k-point (¼, ¼, ¼) and at the film's own fixed lattice. r²SCAN found the structures, with the middle of a smooth cutoff at 330 eV in the searches and then at 540 eV. HSE06, DD-PBE0 and HISS are single points at those structures, at 510 eV. DD-PBE0 has 1/ε∞ = 0.278 of exact exchange, by the film's calculated ε∞, and HISS is a double range-separated hybrid. An even number of electrons was relaxed without spin, and then tested for a lower magnetic state in r²SCAN, but not in the hybrids. \"HSE06, relaxed\" is no single point, but has each structure converged again in HSE06. At each charge DFT relaxed starting structures about the site. Where a first round of those gave a form of the wanted sort, with an even number of electrons, a learned potential proposed more. The lowest form of that sort was taken, which needn't be the lowest in the cell. Where hops were searched, it then settled, step by step, into any lower minimum that it reaches with its charge kept, either over less than 0.2 eV or, if that minimum is no hop away, by a way no higher than its lowest hop. The film wasn't annealed about it. At −1 it's the ion N³⁻ at the chosen O's site, or within 2.5 Å of it. At 0 that N has one hole, and at +1 it's bonded to a neighbouring O, wherever the two then lie. A lone N with two holes, or one that is bonded to several O, wasn't searched. A single hole counts as trapped if two atoms have at least 0.45 of its spin in r²SCAN, by Hirshfeld's moments. r²SCAN tends to spread a hole, and to distort the film too little about it. It may find none where a hybrid would, and the hybrids' single points may bind one too weakly. That, or a missed form, would make the correlation energy U too low. A formation energy has the Fermi level at the same method's conduction edge, counts N from ½N₂ and O from ½O₂ at rest, and has Kumagai and Oba's correction for a charge's images. A level (q/q′) is the Fermi level at which those charges' lowest forms tie. Unless they say otherwise, levels are counted from the same method's conduction edge in the perfect cell, with its atoms at rest, so a positive one is in the band. The valence edge is that cell's highest filled level, and a level under it means that the holes would rather be in the band. Two charges' forms may lie at different places, and what is calculated from both then includes the energy of that move. The edges are from a 2×2×2 mesh through Γ. Electrons that spread over more than a quarter of the atoms are the band's, and give no value. Atoms' charges and spins, lengths and harmonic wavenumbers are r²SCAN's, the last with all but the defect's own atoms held. A free energy adds the ideal gases, those atoms' modes and an O₂'s spin states, less the chosen O's three modes for each O of the film that those atoms include or replace, and no other change in the film's vibrations or edges. To see whether the glass itself had relaxed, each of r²SCAN's forms was undone and relaxed, which can miss a gain. A form one hop away wasn't, and may include one. It's the end of a hop that was recorded, and others may end lower. In, Ga and Zn count as bonded to O, F or N within 2.65, 2.35 and 2.5 Å, and to Cl within 0.35 more. Two anions are bonded within 2.1 Å, or 2.3 with Cl. A metal's count of O leaves out an added O₂. Its bond to O is broken or made if it passes that length by 0.15 Å on both sides. Coordinates are in Å from the middle of the defect's anions, or from the O that has most of a lone hole, as are a form's distances to the chosen site and to other forms. The film's change leaves out any atom that is added or taken out, with its bonds.", "film's_making": "The film is modelled by 8 cubic, periodic and stoichiometric cells of 168 atoms, with no surface and no hydrogen of their own. A learned potential cooled each from a melt, at 10 K/ps from 1,900 to 700 K, at no pressure. r²SCAN relaxed the cells to zero pressure, though a cube keeps a shear stress of about 1 GPa, and aged them: it put a vacancy (neutral, and +2) or a proton at each O, or a hydride beside each metal atom, relaxed, undid that and relaxed again, and kept any form that was over 0.04 eV lower with no O–O or metal–metal bond. A wider search can still find lower ones. A sputtered or ALD film isn't made so, and its structure may differ.", "known_errors": "At 30 sites of ten such defects in three compositions, r²SCAN's search was repeated with up to twice the starts and other random shakes. Of their 55 forms, 51 kept their energy within 0.05 eV. The other four differed by 0.3 to 0.5 eV (20 to 35% of r²SCAN's mean gap), two each way, so a search can miss a lower form. In cells four times as large, relaxed again in r²SCAN at the lower cutoff and with no new search, 55 formation energies moved by 0.13 eV, and 39 levels by 0.12 (root mean squares; both about 9% of that gap). Those of charged added O, of two holes and of two trapped electrons moved by up to 0.5. At the same structures, 16 r²SCAN levels differed in VASP by 0.04 eV, and 47 formation energies by 0.08 (root mean squares; 3 and 6% of that gap). From each method's conduction edge, 27 two-electron levels of added O, and of N, F or Cl in an O's place, lay on average 0.60 eV higher in r²SCAN than in the RPA with G₀W₀'s edge, and 0.42 higher in HSE06 (20 and 14% of G₀W₀'s gap). DD-PBE0's and HISS's differed from the RPA's by 2 and 4% of it (root mean squares).", "lab_check": "No energy or level of this defect in an amorphous film was compared with a measurement, so those and their trends with composition are unchecked. In crystals, the enthalpies of making Zn₃N₂, GaN and InN from their metals' oxides and N₂, with O₂ given off, were compared with measured ones, at 298 K and with r²SCAN's harmonic modes. HSE06's were 8% too low (0.39 eV for each N; a root mean square), which misses our bar of 0.2 eV, DD-PBE0's 8%, r²SCAN's 6% and HISS's 3%. HSE06's changes between metals were off by 22% of the measured changes, within our bar of 50%. In crystalline ZnO, the (0/−1) level's depth under the conduction edge was compared with a measured optical threshold. HSE06's was 45% too shallow (0.95 eV), which misses our bar of 0.3 eV, r²SCAN's 72%, DD-PBE0's 30% and HISS's 27%, though a threshold can overstate a level's depth. There HSE06 puts most of the neutral form's hole on N, as is observed. The level's change between oxides is unchecked. HSE06's gap of amorphous InGaZnO₄ is 21% under measured ones, and DD-PBE0's and HISS's are 8 to 9% over.", "cell": {"atoms": "In28 Ga28 Zn14 O98", "side_Å": 12.84, "film's_density_g/cm³": 5.88}, "site": "cell 3, site 80 (InGa2), an O that was chosen at random, apart from its cell's others, though its defect then led to a lower form of the cell", "that_O_in_the_perfect_film": {"its_metals_(and_how_many_O_each_has)": "Ga at 1.85 Å (4 O), Ga at 1.86 Å (5 O), In at 2.25 Å (6 O)", "Bader_charge_e": -1.32, "electron's_potential_energy_over_the_mean_at_O_eV": 0.4, "atoms_within_3.5_Å_of_it_xyz": "O 0.00 0.00 0.00; Ga -1.22 -0.63 -1.24; Ga 0.55 1.77 0.21; In 1.38 -1.76 -0.25; O 0.07 -1.75 -2.04; O 2.04 1.86 -0.93; O 1.95 1.54 1.60; O -0.69 2.35 1.67; O -0.52 2.77 -1.18; O -2.38 -1.86 -0.51; O 0.08 -3.02 0.90; O 2.70 -1.17 1.28; O -1.98 0.52 -2.47; O -3.14 1.11 -0.02; Zn -2.02 2.66 -0.01; O 2.99 -0.68 -1.34"}, "cell's_gap_eV": {"r²SCAN": 1.3, "HSE06": 2.45, "DD-PBE0": 3.42, "HISS": 3.38, "HSE06, relaxed": 2.5}, "calculated_static_permittivity_in_the_correction": 12.5, "charges": [{"charge": "+1", "starting_structures": "52", "it_is": "N bonded to an O", "bonds": ["O–N at 1.514 Å"], "its_anions": [{"atom": "O", "its_metals_(and_how_many_O_each_has)": "Ga at 1.98 Å (4 O), In at 2.30 Å (6 O)", "Bader_charge_e": -0.87}, {"atom": "N", "its_metals_(and_how_many_O_each_has)": "Ga at 1.92 Å (3 O), Ga at 1.96 Å (4 O), In at 2.45 Å (5 O)", "Bader_charge_e": -0.91}], "from_the_chosen_site_Å": 1.2, "film's_change": {"furthest_move": "O by 2.01 Å", "move_over_0.5_Å": "5 O and 1 Zn", "bonds_broken": "2 In–O, 1 Ga–O and 2 Zn–O", "bonds_made": "3 In–O"}, "atoms_within_3.5_Å_xyz": "O -0.42 -0.05 0.63; N 0.42 0.05 -0.63; Ga -0.62 -0.53 -2.13; Ga 1.25 1.83 -0.77; Ga -2.34 0.40 0.56; O 0.08 2.58 0.59; In 0.50 1.12 2.38; In 1.96 -1.78 -1.11; O -2.40 1.26 -1.03; O -1.80 -1.76 -1.46; O 2.68 1.48 0.62; O 1.51 -0.69 2.67; O 0.60 -3.10 -0.14; Zn -1.26 2.82 -1.05; In -1.54 -3.02 0.16; O 0.71 -1.59 -2.92; O -3.00 -1.19 1.23", "its_own_atoms'_wavenumbers_cm⁻¹": [775, 697, 501, 412, 363, 324], "highest_filled_Kohn–Sham_level,_where_it's_over_the_valence_edge_and_lies_at_the_defect,_from_the_conduction_edge_eV": {"HSE06": -2.17, "DD-PBE0": -3.12, "HISS": -3.05, "HSE06, relaxed": -2.08}, "formation_energy_eV": {"r²SCAN": 4.99, "HSE06": 5.23, "DD-PBE0": 5.72, "HISS": 6.02, "HSE06, relaxed": 5.22}, "of_which_the_images'_correction_in_r²SCAN_eV": 0.09, "to_add_for_a_free_energy_eV": {"against": "1 bar of N₂ and 0.2 bar of O₂"}}, {"charge": "0", "starting_structures": "15, of which 2 shared their charge with a band, or had no bond to hold it and 1 spread the hole over many atoms", "its_anions": [{"atom": "N", "its_metals_(and_how_many_O_each_has)": "Ga at 1.90 Å (3 O), Ga at 1.92 Å (4 O), In at 2.24 Å (5 O)", "Bader_charge_e": -1.16, "spin": 0.81}], "atoms_with_at_least_0.1_of_the_hole's_spin": [{"atom": "N", "its_metals_(and_how_many_O_each_has)": "Ga at 1.90 Å (3 O), Ga at 1.92 Å (4 O), In at 2.24 Å (5 O)", "Bader_charge_e": -1.16, "spin": 0.81, "is_the_defect's_own_atom": true}], "from_the_chosen_site_Å": 0.05, "film's_change": {"furthest_move": "Ga by 0.06 Å"}, "atoms_within_3.5_Å_xyz": "N 0.00 0.00 0.00; Ga -1.30 -0.65 -1.22; Ga 0.53 1.82 0.26; In 1.35 -1.78 -0.19; O 0.02 -1.74 -2.03; O 2.01 1.88 -0.90; O 1.93 1.58 1.64; O -0.73 2.37 1.71; O -0.56 2.81 -1.15; O -2.45 -1.89 -0.49; O 0.03 -3.04 0.94; O 2.69 -1.17 1.33; O -2.04 0.51 -2.46; O 2.96 -0.67 -1.31; Zn -2.05 2.66 0.02; O -3.18 1.11 0.01; In 3.40 0.61 0.32", "formation_energy_eV": {"r²SCAN": 4.59, "HSE06": 4.65, "DD-PBE0": 4.65, "HISS": 4.7, "HSE06, relaxed": 4.64}}, {"charge": "−1", "starting_structures": "35", "it_is": "a nitride ion", "its_anions": [{"atom": "N", "its_metals_(and_how_many_O_each_has)": "Ga at 1.88 Å (3 O), Ga at 1.89 Å (4 O), In at 2.22 Å (5 O), In at 2.29 Å (4 O)", "Bader_charge_e": -1.62}], "from_the_chosen_site_Å": 0.24, "film's_change": {"furthest_move": "In by 1.57 Å", "move_over_0.5_Å": "2 In, 7 O and 1 Zn", "bonds_broken": "3 In–O, 1 Ga–O and 2 Zn–O", "bonds_made": "3 In–O and 1 Zn–O"}, "atoms_within_3.5_Å_xyz": "N 0.00 0.00 0.00; Ga -1.19 -0.42 -1.39; Ga 0.54 1.81 0.08; In 1.45 -1.63 -0.42; In -1.13 -1.50 1.31; O -0.13 -1.76 -2.16; O -2.45 -1.39 -0.40; O 2.01 1.71 1.40; O 0.28 -2.90 0.78; O -0.69 2.57 1.51; O 2.04 2.03 -1.09; O -2.02 0.07 2.41; O 2.79 -0.99 1.14; O -0.54 2.90 -1.37; O -2.01 0.69 -2.61; O 2.94 -0.48 -1.58", "its_own_atoms'_wavenumbers_cm⁻¹": [743, 548, 432], "highest_filled_Kohn–Sham_level,_where_it's_over_the_valence_edge_and_lies_at_the_defect,_from_the_conduction_edge_eV": {"r²SCAN": -0.83, "HSE06": -1.69, "DD-PBE0": -2.62, "HISS": -2.48, "HSE06, relaxed": -1.75}, "formation_energy_eV": {"r²SCAN": 4.32, "HSE06": 4.1, "DD-PBE0": 3.72, "HISS": 3.91, "HSE06, relaxed": 4.05}, "of_which_the_images'_correction_in_r²SCAN_eV": 0.13, "to_add_for_a_free_energy_eV": {"against": "1 bar of N₂ and 0.2 bar of O₂"}}], "between_the_charges'_forms_in_r²SCAN_Å": {"+1 and 0": 1.3, "+1 and −1": 1.2, "0 and −1": 0.2}, "levels_from_the_conduction_edge_eV": {"(+1/−1)": {"r²SCAN": -0.34, "HSE06": -0.57, "DD-PBE0": -1.0, "HISS": -1.06, "HSE06, relaxed": -0.59}, "(+1/0)": {"r²SCAN": -0.4, "HSE06": -0.59, "DD-PBE0": -1.07, "HISS": -1.32, "HSE06, relaxed": -0.58}, "(0/−1)": {"r²SCAN": -0.27, "HSE06": -0.54, "DD-PBE0": -0.93, "HISS": -0.79, "HSE06, relaxed": -0.59}}, "those_levels_over_the_valence_edge_eV": {"(+1/−1)": {"r²SCAN": 0.96, "HSE06": 1.88, "DD-PBE0": 2.42, "HISS": 2.32, "HSE06, relaxed": 1.92}, "(+1/0)": {"r²SCAN": 0.89, "HSE06": 1.86, "DD-PBE0": 2.35, "HISS": 2.06, "HSE06, relaxed": 1.92}, "(0/−1)": {"r²SCAN": 1.02, "HSE06": 1.9, "DD-PBE0": 2.49, "HISS": 2.58, "HSE06, relaxed": 1.91}}, "correlation_energy_U,_the_second_electron's_level_less_the_first's_eV": {"r²SCAN": 0.13, "HSE06": 0.04, "DD-PBE0": 0.14, "HISS": 0.53, "HSE06, relaxed": -0.02}, "stablest_of_these_charges_at_the_conduction_edge,_before_any_hop": {"r²SCAN": "−1", "HSE06": "−1", "DD-PBE0": "−1", "HISS": "−1", "HSE06, relaxed": "−1"}, "those_methods_agree_on_it": true, "notes": ["Adding this defect and undoing it lowered the cell by 0.13 eV in r²SCAN, so the search began again from the lower cell, in which the chosen O may have moved, and all values are counted from that.", "At charge +1, a lower form was kept from the search before that. Its film's change may include the difference between the two cells.", "At charge −1, a lower form was kept from the search before that. Its film's change may include the difference between the two cells.", "At charge −1, the film doesn't go back once the defect is undone, but in r²SCAN stays 0.13 eV over where it began."], "note_on_the_runs": "A run of rough relaxations has up to four, with the time of all and the steps of the longest.", "run_times": ["rough r²SCAN relaxations of a search, in our DFT code, 87 runs (168 atoms): 53 to 2,957 s each on 4 vCPUs (AMD EPYC, Intel Xeon).", "relaxations with a learned potential, and not DFT, 4 runs (168 atoms): 5 to 12 s each on one shared H100.", "r²SCAN relaxation and single point, in our DFT code, 6 runs (168 atoms): 172 to 476 s each on 8 vCPUs (AMD EPYC, Intel Xeon).", "single points in HSE06, DD-PBE0, HISS, with the search for lower states, in our DFT code, 4 runs (168 atoms): 47 to 104 s each on one H100.", "HSE06 relaxation and single point, in our DFT code, 4 runs (168 atoms): 25 to 47 s each on one H100.", "r²SCAN force constants by finite differences, in our DFT code, 3 runs (168 atoms): 166 to 395 s each on 8 vCPUs (AMD EPYC).", "the molecule N₂ in each method, with its modes, in our DFT code (2 atoms): 272 s on 8 vCPUs (Intel Xeon).", "the molecule O₂ in each method, in our DFT code (2 atoms): 53 s on one H100.", "rough r²SCAN relaxations of a search, in our DFT code (168 atoms): 45 s on 8 vCPUs (AMD EPYC).", "single points in r²SCAN, HSE06, DD-PBE0, HISS, with the search for lower states, in our DFT code (168 atoms): 132 s on one H100.", "single points in HSE06, with the search for lower states, in our DFT code (168 atoms): 45 s on one H100."]}